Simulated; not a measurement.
{"formula": "SrCa2LaAu4", "space_group": "R-3m", "property": "Bader charges", "method": {"name": "r²SCAN, with Bader's analysis of the density", "program": "our DFT code", "known_error": "In our tests on over 100 crystals, our DFT code's and VASP's mean charges of an element differed by 0.01 e in the median, and by about 0.3 e at most, in perchlorates, where our DFT code's match a calculation with all the electrons."}, "notes": ["Sites are numbered by element in the order of the structure's list, and are given only where an element's atoms differ by 0.05 e or more.", "A Bader charge is not an oxidation state: in a salt it's usually smaller, and in an alloy it also counts how the atoms share the space.", "Our own script averages the atoms' charges, and gives any maximum of the density on a bond between two like atoms of a non-metal or metalloid to those atoms.", "Electrons between the atoms, as in an electride, count as an atom's unless the density has a maximum there.", "The values leave out spin–orbit coupling."], "structure": {"cell": {"a": 5.237, "c": 25.698}, "sites": [["Sr", "3a", 0, 0, 0], ["Ca", "6c", 0, 0, 0.2515], ["La", "3b", 0, 0, 0.5], ["Au", "6c", 0, 0, 0.1287], ["Au", "6c", 0, 0, 0.3787]], "relaxed_in": "r²SCAN", "starting_structure": "a calculated one from the Alexandria database"}, "values": {"mean_charges_e": {"Sr": 1.35, "Ca": 1.39, "La": 1.51, "Au": -1.41}, "charges_of_unlike_sites_e": {"Au1": -1.38, "Au2": -1.44}, "mean_basin_volumes_Å3": {"Sr": 18.8, "Ca": 14.4, "La": 22.0, "Au": 33.5}}, "ground_state": {"method": "r²SCAN", "program": "our DFT code", "energy_above_hull_meV_per_atom": 38, "magnetic_order": "none"}, "run_times": {"this_property": ["Our DFT code, r²SCAN single point with Bader charges (8 atoms, 500 k-points): 20 s on 4 vCPUs (AMD EPYC)."]}}